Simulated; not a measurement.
{"formula": "CsBa2SnS4Cl", "space_group": "P2_1/c", "property": "relaxed structure and ground state", "method": {"name": "PBE0", "program": "dft", "in_general": "The crystal is relaxed with density functional theory in a plane-wave PAW code, using PBE0, a hybrid functional with a quarter of exact exchange, with spin. DFT starts from a learned potential's guess (PET-MAD or PET-OMat) where that lies near the starting structure, and from the starting structure too where the guess goes far. A few collinear magnetic orders are tried wherever a moment survives, and the relaxation keeps the starting symmetry unless such an order lowers it. All this is at 0 K, for perfectly ordered crystals, without zero-point energy, spin–orbit coupling, a Hubbard U or long-range dispersion forces. Here r²SCAN relaxes each crystal first and searches its magnetic orders. PBE0 then relaxes it again on a coarser k-mesh, and its energy is corrected to the usual mesh by the change that r²SCAN shows between the two. In HSE06, where we tested it, that leaves an error of about 2 meV per atom in an insulator, and up to 20 in a metal. Where both functionals give a crystal no moments and a gap of over 0.15 eV, and r²SCAN shows that the coarser mesh displaces its structure, that is corrected in the same way.", "caveats": ["PBE0 is meant for wide gaps. In our tests, those that it put under 5 eV were 0.5 eV too wide on average, though ZnO's and AgCl's were a little too narrow."]}, "values": {"volume_Å3_per_atom": 31.52, "density_g_per_cm3": 4.04, "formation_energy_eV_per_atom": -1.742, "band_gap_eV": 4.49, "least_direct_gap_eV": 4.49, "magnetic_order": "none"}, "structure": {"cell": {"a": 10.017, "b": 8.918, "c": 12.703, "beta": 91.04}, "sites": [["Cs", "4e", 0.023, 0.0881, 0.3278], ["Ba", "4e", 0.2486, 0.6005, 0.4782], ["Ba", "4e", 0.4795, 0.0959, 0.3209], ["Sn", "4e", 0.2593, 0.1872, 0.5986], ["S", "4e", 0.0624, 0.1758, 0.0582], ["S", "4e", 0.2832, 0.1252, 0.7813], ["S", "4e", 0.2858, 0.5363, 0.999], ["S", "4e", 0.4449, 0.1565, 0.0633], ["Cl", "4e", 0.2867, 0.6685, 0.7228]], "relaxed_in": "PBE0", "starting_structure": "a measured one from the Crystallography Open Database", "before_relaxation": {"space_group": "P2_1/c", "cell": {"a": 9.946, "b": 8.793, "c": 12.532, "beta": 90.75}, "sites": [["Cs", "4e", 0.0214, 0.0842, 0.3283], ["Ba", "4e", 0.2477, 0.602, 0.4766], ["Ba", "4e", 0.4796, 0.0921, 0.3224], ["Sn", "4e", 0.2576, 0.1886, 0.5996], ["S", "4e", 0.0596, 0.1749, 0.0592], ["S", "4e", 0.2813, 0.1278, 0.7847], ["S", "4e", 0.2826, 0.5386, 0.9997], ["S", "4e", 0.4465, 0.1598, 0.0626], ["Cl", "4e", 0.2836, 0.6718, 0.726]]}}, "measured": ["Measured at 153 K: a = 9.946 Å, b = 8.793 Å, c = 12.532 Å and β = 90.75° (Li et al., Journal of Solid State Chemistry, 2015; COD 1561913). The relaxed volume is 3.5% larger. In the measured cell, the relaxed fractional coordinates put every atom within 0.06 Å of its measured place."], "notes_on_the_results": {"notes": ["Relaxed CsBa₂SnS₄Cl: space group P2_1/c, 36 atoms in the primitive cell, 31.52 Å³ per atom, 4.04 g/cm³", "Neighbours: Cs has 7 S at 3.54 to 4.05 Å, 2 Cl at 3.76 and 3.83 Å and 1 Sn at 3.87 Å. Ba1 has 6 S at 3.16 to 3.27 Å and 2 Cl at 3.18 and 3.87 Å. Ba2 has 2 Cl at 3.20 and 3.28 Å, 6 S (5 at 3.20 to 3.37 and 1 at 3.81 Å) and 1 Sn at 3.76 Å [1 more S at 4.25 Å]. Sn has 4 S (2 at 2.37, 1 at 2.38 and 1 at 2.39 Å) [SnS₄ tetrahedron, angles 105 to 115°]. S1 has 1 Sn at 2.37 Å, 2 Ba at 3.21 and 3.26 Å and 3 Cs (1 at 3.54, 1 at 3.62 and 1 at 4.05 Å). S2 and S3 have 1 Sn at 2.38 to 2.39 Å, 3 Ba at 3.20 to 3.37 Å and 2 Cs at 3.56 to 3.86 Å. S4 has 1 Sn at 2.37 Å and 4 Ba (3 at 3.16 to 3.33 and 1 at 3.81 Å). Cl has 4 Ba (3 at 3.18 to 3.28 and 1 at 3.87 Å) and 2 Cs at 3.76 and 3.83 Å.", "Formation energy: −1.742 eV per atom, from bcc Cs (space group Im-3m), bcc Ba (space group Im-3m), grey Sn (space group Fd-3m), orthorhombic S₈ (space group Fddd) and Cl₂ molecules.", "Magnetism: no moments.", "r²SCAN had relaxed the crystal to 31.47 Å³ per atom.", "Band gap (PBE0): 4.49 eV, direct, at Γ. On this structure r²SCAN's gap is 3.19 eV, and direct. PBE0 is meant for wide gaps. In our tests, those that it put under 5 eV were 0.5 eV too wide on average, though ZnO's and AgCl's were a little too narrow."]}, "run_times": {"this_calculation": ["The learned potential PET-MAD, first guess at the structure, which DFT may not use (36 atoms): 11 s on 4 vCPUs (Intel Xeon).", "r²SCAN single point, 3 runs (36 atoms): from 13 s to 22 s (both of those: 36 k-points) on 16 vCPUs, summing to 54 s.", "r²SCAN single point (36 atoms, 4 k-points): 15 s on 4 vCPUs (AMD EPYC).", "r²SCAN relaxation (36 atoms, 12 k-points, 5 steps): 14 s on 16 vCPUs (AMD EPYC).", "PBE0 relaxation (36 atoms, 4 k-points, 5 steps): 2.0 min on 32 vCPUs (Intel Xeon).", "r²SCAN single point with band energies, 3 runs (36 atoms, 12 k-points): from 18 s (bands at 10 k-points) to 33 s (bands at 34 k-points) on 16 vCPUs (Intel Xeon), summing to 82 s.", "PBE0 single point with band energies (36 atoms, 4 k-points, bands at 2 k-points): 60 s on 32 vCPUs (Intel Xeon).", "Together these used 2.3 vCPU-hours."]}}